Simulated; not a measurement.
{"formula": "SmPdSi", "space_group": "Pnma", "property": "optical response and colour of a metal", "method": {"name": "r²SCAN", "program": "our DFT code", "known_error": "In our tests on 21 metals, its reflectance near 633 nm missed the measured one by 4 percentage points in the median, but by 19 to 28 in copper, TiN and AuAl₂, and in an earlier test by 38 in VN."}, "notes": ["The spectrum is that of independent particles, without local fields or spin–orbit coupling. The free electrons' damping isn't calculated, but taken as 0.1 eV. The transitions between bands are smeared by 0.1 eV, and their lifetimes, which would smooth peaks and dips, are left out.", "A reflectance is a flat surface's at normal incidence, and the colour is that of its mirror reflection in daylight. They and ε are means over polarisations. The film is free-standing and has that mean ε, and the sunlight is AM1.5G. The sphere is far smaller than the wavelength, and a value for a range is a mean over photon energy.", "The 4f electrons of Sm are held in the core, so every transition from or to them is missing.", "The lowest plasmon is taken as the first energy at which ε₁ rises through zero with an ε₂ under 2, or under 5 if that zero is sharp. The strongest peak of energy loss can lie far higher. Over 8 eV ε₁ often grazes zero, so the plasmon can be many eV wide, and another zero could have counted. Its energy hasn't been tested against measurement.", "The remaining notes are on the crystal's structure and ground state.", "Sm is calculated as trivalent, with its 4f electrons held in the core, so their moment and levels are left out. Its PAW file is pslibrary's, regenerated with an added f projector that was set by agreement with VASP."], "caution": "The crystal's structure or ground state is in some doubt; see the notes after the results.", "values": {"unscreened_plasma_energy_of_free_electrons_eV": 3.66, "least_unscreened_plasma_energy_over_polarisations_eV": 3.23, "polarisation_of_plasmon_and_onset": "along b", "lowest_plasmon_eV": 15.06, "interband_onset_eV": null, "reflectance_percent": {"450 nm": 39, "550 nm": 43, "633 nm": 45, "650 nm": 46}, "permittivity_at_633_nm": {"ε1": 1.2, "ε2": 13}, "interband_ε2": {"0.5 eV": 37, "0.75 eV": 21, "1 eV": 16, "1.25 eV": 20, "1.5 eV": 20, "2 eV": 13, "3 eV": 9.0, "5 eV": 9.7}, "colour_CIELAB": {"L*": 72, "a*": 0, "b*": 5, "C*": 5}, "sunlight_absorbed_by_an_opaque_piece_percent": 50, "daylight_through_a_10_nm_film_percent": 35, "width_of_hyperbolic_range_eV": 0.0, "absorption_of_a_small_sphere_in_water_um2_per_um3": {"400 to 700 nm": 19, "700 to 1350 nm": 7.4}, "mean_interband_ε2_from_800_to_2500_nm": 21}, "structure": {"cell": {"a": 7.2, "b": 4.358, "c": 7.496}, "sites": [["Sm", "4c", -0.0039, 0.25, 0.2029], ["Pd", "4c", 0.1917, 0.25, 0.5821], ["Si", "4c", 0.3043, 0.25, 0.9108]], "relaxed_in": "r²SCAN", "starting_structure": "a calculated one from the Materials Project"}, "ground_state": {"method": "r²SCAN", "program": "our DFT code", "energy_above_hull_meV_per_atom": 36, "magnetic_order_without_4f_moments": "none"}, "notes_on_the_results": {"notes": ["The free electrons' plasma energy is 3.66 eV (3.2 along a, 4.4 along b and 3.2 along c). The plasmon is given for light polarised along b, where the crystal conducts best. That polarisation's ε₁ first rises through zero at 1.85 eV, but with an ε₂ of 10 that is too damped to count as a plasmon. The lowest zero that is sharp, or has little loss, is the plasmon at 15.06 eV.", "Up to 8 eV, the mean ε₂ of the transitions between bands has local peaks of 21 at 1.4 eV and 11 at 4.0 eV. For light polarised along b, the ε₂ of the transitions between bands is already over 1 at 0.3 eV, the lowest energy that is looked at, so no onset is given. A clear window, in which it stays under 1 just above the plasmon, is looked for only where the plasmon lies under 5 eV.", "At 633 nm, by axis, ε is −1.7 + 15i along a, 1.2 + 10i along b and 4.2 + 15i along c. Depending on the polarisation, it reflects 51% along a, 40% along b and 45% along c, a contrast of 11 points.", "The absorption of a small sphere of it in water has no strong, clear peak between 0.5 and 5 eV, but rises to 51 μm² per μm³ by 5 eV. The sphere's plasmon needs ε₁ near −3.5 and a small ε₂.", "From 0.80 eV to 2.56 eV, ε₁ is negative for one polarisation and positive for another, and that is the widest of several such stretches. But to count as hyperbolic it has to be larger in size than ε₂ in both, and no such range is 0.05 eV wide. Within that stretch it comes nearest at 0.98 eV, where ε is 13 + 19i along a, −11 + 15i along b and −6.6 + 17i along c.", "The remaining notes are on the crystal's structure and ground state.", "The crystal lies 36 meV per atom above another structure of this formula, one from the Materials Project in space group Pnma too but with its atoms arranged differently."]}, "run_times": {"this_property": ["Our DFT code, r²SCAN single point with independent-particle optics (12 atoms, 250 k-points, 108 empty bands): 28 min on 4 vCPUs (AMD EPYC)."]}}